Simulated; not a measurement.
{"material": "amorphous Zn₇₄Sn₁₉Ga₇ oxide", "family": "amorphous oxide semiconductors", "design": {"base": "Zn", "second": "Ga", "second_percent": 7, "third": "Sn", "third_percent": 19, "fourth": null, "fourth_percent": 0}, "nominal_atomic_percent": {"Ga": 3.15, "O": 55.06, "Sn": 8.54, "Zn": 33.26}, "method": "One cell of this glass, which learned potentials quenched from the melt and DFT then relaxed. One cell's values scatter about the glass's. Springs kept the hot anions from pairing. So fast a quench leaves more disorder than a real glass has, and the composition may really crystallise or unmix. VASP then calculated the cells in r²SCAN+rVV10 at one k-point, without spin. A cell counts as relaxed if no force is over 0.15 eV/Å. A learned potential proposes how the ions follow a strain or a field, and directions in which it slides are pinned. That can leave one cell's modulus a fifth too high. The moduli are Voigt's averages, an upper bound. Neighbours are counted within 1.32 times the cation's usual distance to its three nearest anions, and their means are over the cations. The mean bond length averages each kind of bond's median. The formation energy is from the elements' crystals and molecules, whose runs had their own cutoff and k-meshes, with no correction. The electrons' responses are plain r²SCAN's. ε∞ is from our DFT code, by perturbation theory on a 3×3×3 mesh, with the cells as VASP had relaxed them. The ions' part of κ is VASP's, with Born charges from a finite field at one k-point. The spectrum is VASP's, of independent electrons on a 3×3×3 mesh, with the empty bands raised by HSE06's shift. Tauc's line is fitted where α is 30,000 to 200,000 per cm, and no gap is given where it ends well below the cells' lowest transitions. The index is at 633 nm, from our DFT code's ε∞, with that spectrum's dispersion.", "check_against_measurements": {"summary": "Against measurements on dense films and bulk glasses of oxides and oxynitrides, this method's mean error, and its root-mean-square error in a change, were: density 1% low and 5% (45 cases); Young's modulus 18% low and 21% (29 cases); index 1% high and 3% (34 cases); dielectric constant κ 3% low and 37% (76 cases); Tauc gap 13% low and 23% (31 cases, and 1 with no value). Over amorphous materials of all sorts, they were 1% high and 2% for 50 bond lengths, and 1% high and 13% for 53 coordination numbers. No formation energy or thermal conductivity was compared. Those cases had ε∞ from VASP's finite field at one k-point, so the index and κ with our DFT code's ε∞ haven't been compared with measurements.", "properties": {"density": {"bar": "met", "least_change_taken_as_resolved": "12%"}, "Young's modulus": {"bar": "missed, with an error in a change of 21% (23% among films), against a bar of 11% and 64% for predicting no change", "least_change_taken_as_resolved": "26%"}, "refractive index": {"bar": "missed, with an error in a change of 4.1% among films, against a bar of 3.5% and 19% for predicting no change", "least_change_taken_as_resolved": "7%"}, "dielectric constant κ": {"bar": "missed, with an error in a change of 37% (45% among films), against a bar of 15% and 90% for predicting no change", "least_change_taken_as_resolved": "57%"}, "mean bond length": {"bar": "missed, with an error in a change of 2.7% among films, against a bar of 2% and 22% for predicting no change", "least_change_taken_as_resolved": "4%"}, "mean coordination number": {"bar": "missed, with an error in a change of 13% (15% among films), against a bar of 10% and 69% for predicting no change", "least_change_taken_as_resolved": "17%"}}}, "atoms_in_the_cell": {"Ga": 2, "O": 54, "Sn": 9, "Zn": 33}, "density_g_per_cm3": 5.924, "youngs_modulus_gpa": 105.504, "mean_coordination": 4.545, "mean_bond_length_angstrom": 2.002, "formation_energy_ev_per_atom": -1.651, "static_dielectric_constant": 13.932, "refractive_index": 2.12, "bulk_modulus_gpa": 100.153, "shear_modulus_gpa": 39.83, "electronic_dielectric_constant": 4.246, "hse06_gap_between_levels_at_gamma_ev": 2.498, "failures": [], "structure_from_the_learned_potential": {"cubic_cell_side_angstrom": 10.599, "positions_angstrom": {"Ga": [[8.952, 9.718, 3.468], [0.622, 8.084, 10.431]], "O": [[7.287, 9.988, 9.404], [10.598, 7.283, 1.458], [8.482, 8.406, 4.734], [5.077, 3.171, 1.264], [4.941, 5.248, 3.272], [2.135, 9.078, 10.295], [9.003, 2.572, 6.163], [10.362, 2.939, 2.926], [2.785, 6.818, 3.196], [4.36, 7.721, 8.539], [5.137, 8.316, 1.054], [6.021, 5.742, 8.518], [3.907, 5.633, 6.266], [7.446, 6.292, 2.42], [1.451, 1.242, 8.352], [7.188, 3.271, 3.281], [0.901, 1.569, 5.664], [0.167, 9.451, 3.869], [4.982, 5.745, 0.661], [2.72, 1.953, 0.281], [3.499, 3.974, 9.036], [3.875, 10.548, 8.516], [3.398, 0.377, 5.469], [5.416, 2.035, 9.053], [0.267, 0.683, 1.08], [9.542, 7.28, 7.413], [0.796, 6.469, 9.6], [6.19, 3.473, 6.583], [6.692, 5.866, 5.636], [8.172, 9.234, 1.848], [4.69, 2.529, 4.369], [9.203, 5.206, 4.997], [6.779, 8.346, 7.197], [7.559, 4.229, 0.308], [2.286, 1.712, 2.932], [5.052, 0.373, 1.148], [1.528, 8.881, 6.94], [2.108, 4.425, 1.474], [9.887, 9.247, 9.813], [2.117, 4.114, 4.649], [5.969, 10.192, 3.886], [8.789, 4.574, 8.14], [10.541, 3.644, 0.104], [3.454, 2.585, 6.886], [7.963, 1.563, 0.742], [4.504, 8.124, 5.428], [0.833, 4.393, 7.119], [8.499, 0.843, 3.814], [9.284, 9.884, 6.942], [6.577, 0.512, 6.64], [7.67, 7.318, 10.023], [9.436, 1.631, 8.767], [0.865, 6.992, 5.011], [2.845, 9.436, 2.683]], "Sn": [[6.387, 4.586, 1.953], [3.303, 1.855, 8.926], [10.378, 8.444, 5.947], [5.382, 6.945, 6.842], [8.006, 4.312, 6.303], [8.417, 8.661, 8.396], [1.056, 2.582, 1.399], [5.565, 7.179, 10.019], [2.686, 2.207, 4.913]], "Zn": [[0.127, 2.562, 7.45], [8.646, 2.406, 2.316], [5.773, 0.004, 8.419], [8.357, 1.043, 7.243], [7.968, 6.539, 4.258], [3.682, 4.244, 0.316], [8.853, 2.918, 10.075], [0.625, 5.388, 0.574], [4.477, 6.983, 2.33], [2.953, 4.886, 3.14], [8.568, 10.422, 0.283], [2.862, 7.06, 5.21], [1.154, 7.812, 3.046], [3.983, 1.744, 1.998], [6.471, 1.533, 3.852], [2.738, 4.471, 7.275], [6.825, 9.462, 5.551], [5.135, 1.694, 6.231], [9.964, 1.967, 4.575], [0.272, 0.489, 9.679], [0.475, 4.984, 5.192], [8.579, 7.353, 1.308], [5.188, 4.439, 5.041], [2.81, 8.9, 8.456], [3.561, 9.672, 0.854], [7.776, 5.425, 9.462], [6.131, 1.822, 0.228], [1.867, 0.141, 6.694], [6.241, 9.696, 2.002], [10.456, 5.701, 8.132], [1.296, 10.553, 2.612], [4.042, 9.654, 4.242], [5.41, 3.879, 8.354]]}}, "structure_relaxed_by_dft": {"cubic_cell_side_angstrom": 10.583, "positions_angstrom": {"Ga": [[8.938, 9.709, 3.469], [0.623, 8.067, 10.423]], "O": [[7.28, 9.967, 9.411], [10.575, 7.247, 1.462], [8.469, 8.392, 4.736], [5.063, 3.186, 1.261], [4.934, 5.256, 3.276], [2.121, 9.088, 10.283], [8.985, 2.567, 6.146], [10.355, 2.963, 2.913], [2.779, 6.807, 3.192], [4.34, 7.7, 8.524], [5.133, 8.326, 1.038], [6.012, 5.735, 8.51], [3.9, 5.628, 6.255], [7.419, 6.299, 2.415], [1.455, 1.235, 8.334], [7.173, 3.283, 3.289], [0.889, 1.561, 5.653], [0.173, 9.433, 3.862], [4.966, 5.755, 0.662], [2.719, 1.922, 0.288], [3.482, 3.965, 9.019], [3.887, 10.525, 8.564], [3.382, 0.359, 5.471], [5.421, 2.047, 9.032], [0.25, 0.68, 1.079], [9.529, 7.256, 7.416], [0.818, 6.45, 9.59], [6.175, 3.458, 6.555], [6.689, 5.862, 5.641], [8.173, 9.228, 1.841], [4.674, 2.5, 4.334], [9.187, 5.191, 4.977], [6.771, 8.331, 7.2], [7.553, 4.239, 0.315], [2.271, 1.704, 2.929], [5.055, 0.396, 1.166], [1.531, 8.848, 6.925], [2.107, 4.413, 1.476], [9.876, 9.233, 9.802], [2.121, 4.1, 4.65], [5.962, 10.173, 3.874], [8.772, 4.534, 8.135], [10.53, 3.636, 0.086], [3.451, 2.569, 6.872], [7.946, 1.575, 0.75], [4.515, 8.115, 5.413], [0.826, 4.369, 7.105], [8.484, 0.859, 3.801], [9.289, 9.866, 6.94], [6.561, 0.494, 6.627], [7.669, 7.312, 10.007], [9.414, 1.605, 8.756], [0.858, 6.969, 5.005], [2.854, 9.42, 2.656]], "Sn": [[6.372, 4.594, 1.952], [3.3, 1.853, 8.92], [10.357, 8.415, 5.939], [5.373, 6.933, 6.837], [7.991, 4.303, 6.288], [8.409, 8.648, 8.39], [1.061, 2.577, 1.388], [5.562, 7.182, 10.002], [2.674, 2.19, 4.906]], "Zn": [[0.112, 2.549, 7.446], [8.636, 2.437, 2.306], [5.781, 0.013, 8.425], [8.344, 1.032, 7.214], [7.948, 6.536, 4.251], [3.675, 4.263, 0.304], [8.832, 2.919, 10.044], [0.607, 5.381, 0.598], [4.458, 6.997, 2.317], [2.961, 4.873, 3.141], [8.578, 10.431, 0.288], [2.86, 7.049, 5.199], [1.145, 7.791, 3.045], [3.996, 1.764, 2.041], [6.485, 1.526, 3.855], [2.729, 4.458, 7.253], [6.773, 9.423, 5.537], [5.124, 1.674, 6.216], [9.953, 1.983, 4.556], [0.291, 0.468, 9.66], [0.473, 4.963, 5.172], [8.559, 7.347, 1.302], [5.179, 4.423, 5.03], [2.804, 8.891, 8.441], [3.564, 9.707, 0.822], [7.779, 5.428, 9.444], [6.118, 1.832, 0.231], [1.83, 0.129, 6.679], [6.248, 9.686, 1.988], [10.45, 5.674, 8.13], [1.299, 10.529, 2.603], [4.028, 9.642, 4.221], [5.405, 3.881, 8.332]]}}, "run_times": ["r²SCAN response to a field in our DFT code, 4 runs (98 to 100 atoms): 27 to 33 s each on one H100."]}